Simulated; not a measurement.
{"formula": "Ca2Pd2AgIn5", "space_group": "P4/mbm", "property": "orbital make-up of the electronic states", "method": {"name": "r²SCAN, with Löwdin's projections of the states", "program": "our DFT code", "known_error": "In our tests on 61 crystals, our DFT code and VASP agreed within 0.05 eV on a centre and 1 point on a share nine times in ten, but another choice of orbitals often changes a share by 10 to 60% of itself, and typically moves a centre by 0.1 eV, or by 0.3 for an early metal's d and 0.7 for a metal's p."}, "notes": ["Our DFT code projects the states on free atoms' orbitals, made orthogonal by Löwdin's method, and our own script averages over energy, so counts and shares are approximate.", "A shell's centre is the mean energy of the middle 80% of its filled states, over all its element's atoms, and its marks are the means around their 10% and 90% points. Its count includes its share of the bonds, so a formally empty shell has one too.", "Energies are from the Fermi level, and states are counted down to −12 eV, or −17 for In 5s and In 5p. A shell may have gaps between its marks, so its centre is a mean and needn't be a level. Weight in a distant band can pull a mark far out, and the centre too.", "Densities of states are of both spins, and are converged to about 5%, except beside narrow peaks and in dips. Those at the Fermi level are averaged over about 0.1 eV, so beside a steep edge they take in its tail.", "The rest of the states lies in shells that aren't named, such as most elements' outer s, or in no orbital, as between the atoms. Most metals' empty p shells aren't projected on, so their neighbours' counts and shares take in part of that weight.", "The empty d shell of Ca is projected on for the shares, and not for the counts.", "The d shell of Ca is wide enough to take in part of the neighbours' states, so its weight at the Fermi level can be too high.", "These states are calculated without spin–orbit coupling, which would split In 5p."], "values": {"filled_shells": {"Pd 4d": {"electrons_per_atom": 9.4, "centre_eV": -3.21, "lower_mark_eV": -4.3, "upper_mark_eV": -2.1}, "Ag 4d": {"electrons_per_atom": 9.8, "centre_eV": -4.84, "lower_mark_eV": -5.5, "upper_mark_eV": -4.1}, "In 5s": {"electrons_per_atom": 1.2, "centre_eV": -5.65, "lower_mark_eV": -8.2, "upper_mark_eV": -1.5}, "In 5p": {"electrons_per_atom": 2.4, "centre_eV": -2.77, "lower_mark_eV": -6.6, "upper_mark_eV": -0.4}}, "states_at_the_fermi_level_per_eV_per_atom": 0.42, "mean_states_per_eV_per_atom_in_ranges_from_the_fermi_level": {"−1.5 to 0 eV": 0.45, "−0.3 to 0 eV": 0.42, "0 to 0.3 eV": 0.42, "0 to 1.5 eV": 0.34}, "shares_at_the_fermi_level_percent": {"In 5p": 54, "Ca 3d": 18, "In 5s": 9, "Pd 4d": 9, "Ag 4d": 2, "the rest": 8}, "states_at_the_fermi_level_per_eV_per_atom_of_its_element": {"Ca 3d": 0.38, "Pd 4d": 0.18, "Ag 4d": 0.068, "In 5s": 0.079, "In 5p": 0.46}}, "structure": {"cell": {"a": 10.193, "c": 4.311}, "sites": [["Ca", "4g", 0.1795, 0.6795, 0], ["Pd", "4g", 0.3833, 0.8833, 0], ["Ag", "2a", 0, 0, 0], ["In", "2c", 0, 0.5, 0.5], ["In", "8j", 0.0633, 0.2036, 0.5]], "relaxed_in": "r²SCAN", "starting_structure": "a calculated one from the Alexandria database"}, "ground_state": {"method": "r²SCAN", "program": "our DFT code", "energy_above_hull_meV_per_atom": 78, "magnetic_order": "none"}, "notes_on_the_results": {"notes": ["Within 1.5 eV of the Fermi level the density of states, per eV and atom and averaged over about 0.1 eV, is highest (0.56) at −1.40 eV. Within 1.5 eV of the Fermi level it is lowest (0.26) at +0.95 eV."]}, "run_times": {"this_property": ["Our DFT code, r²SCAN single point with density of states, 2 runs (20 atoms, 128 k-points, 735-point k-mesh for the density of states): 72 to 79 s each on 16 vCPUs (Intel Xeon).", "Of these, the runs added for the analysis of the shells (methods run: r²SCAN) used 19 vCPU-minutes.", "Of these, the runs added for the analysis of the Fermi level (methods run: r²SCAN) used 21 vCPU-minutes.", "A calculation may also rest on runs that weren't added for it."]}}